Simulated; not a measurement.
{"formula": "Sr2LaY", "space_group": "P4mm", "property": "optical response and colour of a metal", "method": {"name": "r²SCAN", "program": "dft", "known_error": "In our tests on 21 metals, its reflectance near 633 nm missed the measured one by 4 percentage points in the median, but by 19 to 28 in copper, TiN and AuAl₂, and in an earlier test by 38 in VN."}, "notes": ["The spectrum is that of independent particles, without local fields or spin–orbit coupling. The free electrons' damping isn't calculated, but taken as 0.1 eV. The transitions between bands are smeared by 0.1 eV, and their lifetimes, which would smooth peaks and dips, are left out.", "A reflectance is a flat surface's at normal incidence, and the colour is that of its mirror reflection in daylight. They and ε are means over polarisations. The film is free-standing and has that mean ε, and the sunlight is AM1.5G. The sphere is far smaller than the wavelength, and a value for a range is a mean over photon energy.", "These are the figures of the magnetic order that is given, and can change much with that order. The plasma energy and colour can be far off if the moments are false. r²SCAN misplaces the f levels of La, so the transitions from or to them are unreliable.", "The lowest plasmon is taken as the first energy at which ε₁ rises through zero with an ε₂ under 2, or under 5 if that zero is sharp. The strongest peak of energy loss can lie far higher. Over 8 eV ε₁ often grazes zero, so the plasmon can be many eV wide, and another zero could have counted. Its energy hasn't been tested against measurement.", "The remaining notes are on the crystal's structure and ground state.", "r²SCAN can give a metal moments that are too large, or that the real one lacks, and can choose the wrong order."], "values": {"unscreened_plasma_energy_of_free_electrons_eV": 1.59, "least_unscreened_plasma_energy_over_polarisations_eV": 0.72, "polarisation_of_plasmon_and_onset": "across c", "lowest_plasmon_eV": 9.15, "interband_onset_eV": null, "reflectance_percent": {"450 nm": 59, "550 nm": 60, "633 nm": 60, "650 nm": 59}, "permittivity_at_633_nm": {"ε1": -6.6, "ε2": 15}, "interband_ε2": {"0.5 eV": 51, "0.75 eV": 42, "1 eV": 34, "1.25 eV": 27, "1.5 eV": 20, "2 eV": 14, "3 eV": 4.6, "5 eV": 1.9}, "plasmonic_quality_−ε1/ε2_at_633_nm": 0.44, "colour_CIELAB": {"L*": 82, "a*": -1, "b*": 1, "C*": 1}, "sunlight_absorbed_by_an_opaque_piece_percent": 40, "daylight_through_a_10_nm_film_percent": 35, "width_of_hyperbolic_range_eV": 0.0, "absorption_of_a_small_sphere_in_water_um2_per_um3": {"400 to 700 nm": 34, "700 to 1350 nm": 6.4}, "mean_interband_ε2_from_800_to_2500_nm": 34}, "structure": {"cell": {"a": 3.916, "c": 11.718}, "sites": [["Sr", "1a", 0, 0, 0], ["Sr", "1b", 0.5, 0.5, 0.2942], ["La", "1a", 0, 0, 0.5511], ["Y", "1b", 0.5, 0.5, 0.7512]], "relaxed_in": "r²SCAN", "starting_structure": "a calculated one from the Alexandria database"}, "ground_state": {"method": "r²SCAN", "program": "dft", "energy_above_hull_meV_per_atom": 99, "magnetic_order": "ferromagnetic"}, "notes_on_the_results": {"notes": ["The free electrons' plasma energy is 1.59 eV (1.9 across c and 0.7 along c). The plasmon is given for light polarised across c, where the crystal conducts best. That polarisation's ε₁ first rises through zero at 0.17 eV, but with an ε₂ of 93 that is too damped to count as a plasmon. The lowest zero that is sharp, or has little loss, is the plasmon at 9.15 eV. By axis, the lowest plasmons are: none under 8 eV (a zero at 0.17 eV is too damped) across c and 4.96 eV along c.", "Up to 8 eV, the mean ε₂ of the transitions between bands has a local peak of 2.7 at 5.6 eV. For light polarised across c, the ε₂ of the transitions between bands is already over 1 at 0.3 eV, the lowest energy that is looked at, so no onset is given. A clear window, in which it stays under 1 just above the plasmon, is looked for only where the plasmon lies under 5 eV.", "Between 0.5 and 5 eV, a small sphere of it in water absorbs with its most prominent peak at 4.14 eV, where its cross-section for each volume is 127 μm² per μm³ and ε is −2.3 + 2.6i for the polarisation that absorbs most. The sphere's plasmon needs ε₁ near −3.5 and a small ε₂.", "From 4.97 eV to 5.50 eV, ε₁ is negative for one polarisation and positive for another, and that is the widest of several such stretches. But to count as hyperbolic it has to be larger in size than ε₂ in both, and no such range is 0.05 eV wide. Within that stretch it comes nearest at 5.07 eV, where ε is −0.37 + 2.0i across c and 0.41 + 2.0i along c."]}, "run_times": {"this_property": ["r²SCAN single point with independent-particle optics (4 atoms, 1,152 k-points, 96 bands, k·p interpolation between the k-points, spin-polarised): 7.8 min on 4 vCPUs (Intel Xeon)."]}}